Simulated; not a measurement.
{"formula": "Sc3P2Te", "space_group": "P-3m1", "property": "plasma frequency and Fermi velocity", "method": {"name": "r²SCAN", "program": "The DFT code and BoltzTraP2 26.3.1", "known_error": "In our tests on 28 metals, its plasma frequencies missed the measured ones by 13% in the median and were mostly too high, most of all in the magnets Fe and FeSn, at 1.7 and 2.6 times the measured."}, "notes": ["BoltzTraP2 interpolated the bands from 204 irreducible k-points. The sums over the Fermi surface are at 300 K, without spin–orbit coupling. The plasma frequency is Drude's, unscreened. All electrons are taken to have one mean free path λ, which isn't calculated. Correlations that make electrons heavier are left out."], "values": {"plasma_frequency_eV": 3.31, "rms_fermi_velocity_1e5_m_per_s": 5.92, "resistivity_times_mean_free_path_1e-16_ohm_m2": 26.9, "lowest_plasma_frequency_eV": 1.46, "highest_plasma_frequency_eV": 3.92, "resistivity_times_mean_free_path_along_best_axis_1e-16_ohm_m2": 19.3, "resistivity_times_mean_free_path_along_worst_axis_1e-16_ohm_m2": 129}, "structure": {"cell": {"a": 3.863, "c": 9.668}, "sites": [["Sc", "1a", 0, 0, 0], ["Sc", "2d", "1/3", "2/3", 0.2952], ["P", "2d", "1/3", "2/3", 0.8437], ["Te", "1b", 0, 0, 0.5]], "relaxed_in": "r²SCAN", "starting_structure": "a calculated one from the Open Quantum Materials Database"}, "ground_state": {"method": "r²SCAN", "program": "dft", "energy_above_hull_meV_per_atom": 23, "magnetic_order": "none"}, "notes_on_the_results": {"notes": ["The plasma frequency is 3.92 eV in the ab plane and 1.46 along c, with a root mean square of 3.31. On their own k-mesh, these sums have 0.25 states per eV and atom at the Fermi level.", "The resistivity times λ is 19.3 × 10⁻¹⁶ Ω m² in the ab plane and 129 along c, with a harmonic mean of 26.9.", "The remaining notes are on the crystal's structure and ground state.", "The crystal lies 23 meV per atom above another structure of this formula, one from Alexandria in space group P6_3/mmc."]}, "run_times": {"this_property": ["r²SCAN single point with band energies, 2 runs (6 atoms, 400 k-points): 19 s (bands at 69 k-points) and 23 s (bands at 204 k-points) on 4 vCPUs (Intel Xeon).", "r²SCAN single point with band energies (6 atoms, 400 k-points, bands at 320 k-points): 5 s on 16 vCPUs (AMD EPYC).", "BoltzTraP2, band interpolation and Boltzmann transport, 2 runs (6 atoms, 4 bands): 5 s (69 irreducible k-points) and 5 s (204 irreducible k-points) on 4 vCPUs (Intel Xeon).", "Together these used 4.8 vCPU-minutes."]}}